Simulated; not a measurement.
{"formula": "Ag3BiS3", "space_group": "R3c", "property": "electronic permittivity and Born charges", "method": {"name": "HSE06 perturbation theory, with the ions held, on the structure from r²SCAN", "program": "dft", "known_error": "In our tests of HSE06 on 19 crystals without moments, the electronic permittivity was typically 2% from the measured one, and at worst 35% too low."}, "notes": ["The indices and the reflectance, at normal incidence, hold well below the gap and above the vibrations, and the polarisability is by Clausius and Mossotti's relation. A single permittivity is a mean over directions, and the single index and the reflectance follow from the mean electronic permittivity. The principal indices are listed lowest first, and the birefringence is their spread.", "Tensors have x along a and y in the plane of a and b, and a Born tensor is that of the atom at its site's listed position, with a row for each direction of the field.", "The structure's stability wasn't tested in HSE06.", "The values leave out spin–orbit coupling.", "The remaining notes are on the crystal's structure and ground state.", "r²SCAN puts Cu's and Ag's filled d levels too high, so such a compound's gap is typically 0.6 to 1.1 eV too narrow, and can close.", "With spin–orbit coupling a gap in r²SCAN is usually too narrow, so it needn't be nearer the real one than the gap without."], "caution": "Some of these results are doubtful; see the notes after them.", "structure": {"cell": {"a": 11.272, "c": 8.706}, "sites": [["Ag", "18b", 0.0329, 0.4004, 0], ["Bi", "6a", 0, 0, 0.1533], ["S", "18b", 0.2253, 0.1202, 0.4959]], "relaxed_in": "r²SCAN", "starting_structure": "a calculated one, made by putting other elements into a structure from the Materials Project or the Crystallography Open Database and relaxing it with the learned potential PET-OMat"}, "values": {"electronic_permittivity": 7.73, "refractive_index": 2.78, "principal_refractive_indices": [2.712, 2.813, 2.813], "birefringence": 0.101, "reflectance_below_the_gap": 0.222, "electronic_polarisability_Å3_per_formula_unit": 26.4, "electronic_permittivity_tensor": [[7.91, 0, 0], [0, 7.91, 0], [0, 0, 7.36]], "born_charges_e": [{"site": "Ag", "mean": 0.96, "tensor": [[0.91, -0.15, 0.24], [-0.05, 1.07, 0.02], [0.24, 0.15, 0.9]]}, {"site": "Bi", "mean": 3.15, "tensor": [[3.31, -0.18, 0], [0.18, 3.31, 0], [0, 0, 2.84]]}, {"site": "S", "mean": -2.01, "tensor": [[-2.36, -0.58, 0.61], [-0.51, -1.82, 0.28], [0.41, 0.07, -1.85]]}]}, "ground_state": {"method": "r²SCAN", "program": "dft", "energy_above_hull_meV_per_atom": 16, "magnetic_order": "none"}, "notes_on_the_results": {"notes": ["Where the gap without exact exchange is narrow or closed, as it is here, HSE06's electronic permittivity can be far off. In our test on PbS, as HSE06 relaxed it, it was 24% too low.", "The remaining notes are on the crystal's structure and ground state.", "The crystal's relaxation moved far from the starting structure.", "Another structure of this formula, one built by analogy with a form of Ag₃SbS₃, in space group P2_1/c, lies 11 meV per atom below the crystal."]}, "run_times": {"this_property": ["HSE06 single point (14 atoms, 3×3×3 k-mesh): 29 s on 16 vCPUs (AMD EPYC).", "HSE06 DFPT permittivity and Born charges with their ground state (14 atoms, 3×3×3 k-mesh, further k-points of its own for the field's response): 2.0 min on 32 vCPUs (AMD EPYC).", "Together these used 71 vCPU-minutes."]}}